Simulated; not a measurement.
{"formula": "Cu2Mo(NH3)4(CN)8", "space_group": "Fdd2", "property": "electric field gradients and quadrupole couplings", "method": {"name": "r²SCAN+rVV10", "program": "dft", "known_error": "In our tests on 74 crystals, none a known magnet or with a U, 83 quadrupole couplings lay typically 10% from the measured ones, but small ones can be far off, and in four salts with nearly degenerate d orbitals Fe's Mössbauer splittings were mostly 1.6 to 3 times too large."}, "notes": ["The gradients are for atoms at rest. Vzz is the tensor's principal value of largest size. A coupling is the size of eQVzz/h, for the isotope's tabulated quadrupole moment Q (Stone, IAEA, INDC(NDS)-0833, 2021). A site's number counts its element's sites in the structure's order.", "The gradients are those of the magnetic state, whose order, uneven filling of the orbitals or slight distortion can give a site a gradient or an asymmetry that the structure's symmetry forbids. Where it makes a site's atoms differ, the largest is given. An NQR line leaves out the hyperfine field of that order, which would split it.", "Our tests had no ²H, and no ¹⁴N in a molecule. Where water or a CH₃, NH₃ or NH₄ group turns, a measured coupling is an average, and can be far smaller.", "The remaining notes are on the crystal's structure and ground state.", "Without a U, the gap in r²SCAN+rVV10 of a compound with moments on an open d shell can be several times too narrow.", "r²SCAN+rVV10 can choose the wrong magnetic order, or give one to a crystal that really has none."], "caution": "The crystal's structure or ground state is in some doubt; see the notes after the results.", "values": {"sites": {"Cu": {"Vzz_1e21_V_per_m2": -12.1, "asymmetry": 0.1, "Vzz_axis": "at 86° to its shortest bond (to N)", "isotope": "63Cu", "quadrupole_coupling_size_MHz": 64.3, "highest_NQR_line_MHz": 32.2}, "Mo": {"Vzz_1e21_V_per_m2": -10.6, "asymmetry": 0.64, "isotope": "95Mo", "quadrupole_coupling_size_MHz": 5.63, "highest_NQR_line_MHz": 1.58}, "C1": {"Vzz_1e21_V_per_m2": -5.36, "asymmetry": 0.04}, "C2": {"Vzz_1e21_V_per_m2": -5.41, "asymmetry": 0.02}, "C3": {"Vzz_1e21_V_per_m2": -5.42, "asymmetry": 0.09}, "C4": {"Vzz_1e21_V_per_m2": -5.64, "asymmetry": 0.07}, "N1": {"Vzz_1e21_V_per_m2": -4.74, "asymmetry": 0.04, "isotope": "14N", "quadrupole_coupling_size_MHz": 2.34, "highest_NQR_line_MHz": 1.78}, "N2": {"Vzz_1e21_V_per_m2": -7.69, "asymmetry": 0.11, "isotope": "14N", "quadrupole_coupling_size_MHz": 3.8, "highest_NQR_line_MHz": 2.95}, "N3": {"Vzz_1e21_V_per_m2": -4.68, "asymmetry": 0.27, "isotope": "14N", "quadrupole_coupling_size_MHz": 2.31, "highest_NQR_line_MHz": 1.89}, "N4": {"Vzz_1e21_V_per_m2": -6.35, "asymmetry": 0.21, "isotope": "14N", "quadrupole_coupling_size_MHz": 3.14, "highest_NQR_line_MHz": 2.52}, "N5": {"Vzz_1e21_V_per_m2": -4.33, "asymmetry": 0.13, "isotope": "14N", "quadrupole_coupling_size_MHz": 2.14, "highest_NQR_line_MHz": 1.68}, "N6": {"Vzz_1e21_V_per_m2": -4.72, "asymmetry": 0.28, "isotope": "14N", "quadrupole_coupling_size_MHz": 2.33, "highest_NQR_line_MHz": 1.91}, "H1": {"Vzz_1e21_V_per_m2": 3.5, "asymmetry": 0.06, "isotope": "2H", "quadrupole_coupling_size_MHz": 0.242, "highest_NQR_line_MHz": 0.185}, "H2": {"Vzz_1e21_V_per_m2": 3.56, "asymmetry": 0.07, "isotope": "2H", "quadrupole_coupling_size_MHz": 0.246, "highest_NQR_line_MHz": 0.189}, "H3": {"Vzz_1e21_V_per_m2": 3.53, "asymmetry": 0.08, "isotope": "2H", "quadrupole_coupling_size_MHz": 0.244, "highest_NQR_line_MHz": 0.188}, "H4": {"Vzz_1e21_V_per_m2": 3.36, "asymmetry": 0.06, "isotope": "2H", "quadrupole_coupling_size_MHz": 0.232, "highest_NQR_line_MHz": 0.178}, "H5": {"Vzz_1e21_V_per_m2": 3.31, "asymmetry": 0.07, "isotope": "2H", "quadrupole_coupling_size_MHz": 0.229, "highest_NQR_line_MHz": 0.176}, "H6": {"Vzz_1e21_V_per_m2": 3.46, "asymmetry": 0.07, "isotope": "2H", "quadrupole_coupling_size_MHz": 0.239, "highest_NQR_line_MHz": 0.184}}}, "structure": {"cell": {"a": 16.156, "b": 22.655, "c": 8.967}, "sites": [["Cu", "16b", 0.0656, 0.2079, -0.0015], ["Mo", "8a", 0, 0, 0.2179], ["C", "16b", 0.0143, 0.4414, 0.907], ["C", "16b", 0.0298, 0.0861, 0.1404], ["C", "16b", 0.0773, 0.4848, 0.5282], ["C", "16b", 0.1259, 0.0049, 0.2853], ["N", "16b", 0.018, 0.1737, 0.8094], ["N", "16b", 0.0247, 0.4112, 0.0105], ["N", "16b", 0.0511, 0.1306, 0.0891], ["N", "16b", 0.0549, 0.2588, 0.5696], ["N", "16b", 0.0938, 0.285, 0.8984], ["N", "16b", 0.1165, 0.4807, 0.4204], ["H", "16b", -0.0191, 0.2026, 0.7541], ["H", "16b", 0.0164, 0.3627, 0.3332], ["H", "16b", 0.0632, 0.1617, 0.7365], ["H", "16b", 0.07, 0.2885, 0.7936], ["H", "16b", 0.0708, 0.3195, 0.959], ["H", "16b", 0.094, 0.0411, 0.6376]], "relaxed_in": "r²SCAN+rVV10", "starting_structure": "a measured one from the Crystallography Open Database"}, "ground_state": {"method": "r²SCAN+rVV10", "program": "dft", "energy_above_hull_meV_per_atom": 269, "magnetic_order": "ferromagnetic", "kind_of_order_is_decided_in_this_method": false}, "notes_on_the_results": {"notes": ["Among the atoms of Cu, Vzz lies along 4 different directions.", "By Löwdin's projections, Cu's d orbitals hold 9.29 electrons, and dxy + dx²−y² − (dxz + dyz)/2 − dz² is −0.58, with z along the axis of Vzz. These counts move charge from anions to cations, so they compare only between sites with like neighbours, and to about 0.03 electron. A positive imbalance makes Vzz more positive, but uneven p orbitals, which aren't counted, often outweigh it.", "The remaining notes are on the crystal's structure and ground state.", "The magnetic order is undecided, since the lowest states are too close to rank with confidence.", "The gap depends on the order: in r²SCAN+rVV10 and on the same k-points, another state, with opposed spins and no net moment, has a gap that is 0.06 eV wider."]}, "run_times": {"this_property": ["r²SCAN+rVV10 single point with electric field gradients (70 atoms, 75 k-points, spin-polarised): 3.3 min on 16 vCPUs (AMD EPYC).", "r²SCAN+rVV10 single point (70 atoms, 75 k-points, spin-polarised): 4.8 min on 16 vCPUs (AMD EPYC).", "Together these used 2.1 vCPU-hours."]}}